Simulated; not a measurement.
{"formula": "Nd2V2O4(SeO3)4·H2O", "space_group": "C2/c", "property": "electric field gradients and quadrupole couplings", "method": {"name": "r²SCAN", "program": "our DFT code", "known_error": "In our tests on 74 crystals, 83 quadrupole couplings of various elements lay typically 10% from the measured ones, and within 25% four times in five, though small ones can be far off."}, "notes": ["The gradients are for atoms at rest. Vzz is the tensor's principal value of largest size. A coupling is the size of eQVzz/h, for the isotope's tabulated quadrupole moment Q (Stone, IAEA, INDC(NDS)-0833, 2021). A site's number counts its element's sites in the structure's order.", "Our tests had no ²H. Where water or a CH₃, NH₃ or NH₄ group turns, a measured coupling is an average, and can be far smaller.", "Any hyperfine field from the 4f moments of Nd is left out.", "The remaining notes are on the crystal's structure and ground state.", "Nd is calculated as trivalent, with its 4f electrons held in the core, so their moment and levels are left out. Its PAW file is pslibrary's, regenerated with an added f projector that was set by agreement with VASP.", "The gap in r²SCAN is usually too narrow, but the 4f levels that are left out, above all Pr's and Tb's, can really lie inside a wide gap, and make the real one narrower still."], "caution": "Some of these results are doubtful; see the notes after them.", "values": {"sites": {"Nd": {"Vzz_1e21_V_per_m2": null}, "V": {"Vzz_1e21_V_per_m2": 2.57, "asymmetry": 0.94, "Vzz_axis": "at 52° to its shortest bond (to O)", "isotope": "51V", "quadrupole_coupling_size_MHz": 3.23, "highest_NQR_line_MHz": 0.627}, "H": {"Vzz_1e21_V_per_m2": 4.08, "asymmetry": 0.11, "isotope": "2H", "quadrupole_coupling_size_MHz": 0.282, "highest_NQR_line_MHz": 0.219}, "Se1": {"Vzz_1e21_V_per_m2": -36.0, "asymmetry": 0.09}, "Se2": {"Vzz_1e21_V_per_m2": -37.2, "asymmetry": 0.08}, "O1": {"Vzz_1e21_V_per_m2": -14.7, "asymmetry": 0.79, "isotope": "17O", "quadrupole_coupling_size_MHz": 9.08, "highest_NQR_line_MHz": 2.49}, "O2": {"Vzz_1e21_V_per_m2": -5.95, "asymmetry": 0.11, "isotope": "17O", "quadrupole_coupling_size_MHz": 3.69, "highest_NQR_line_MHz": 1.1}, "O3": {"Vzz_1e21_V_per_m2": -1.02, "asymmetry": 0.72, "isotope": "17O", "quadrupole_coupling_size_MHz": 0.634, "highest_NQR_line_MHz": 0.176}, "O4": {"Vzz_1e21_V_per_m2": 12.8, "asymmetry": 0.38, "isotope": "17O", "quadrupole_coupling_size_MHz": 7.93, "highest_NQR_line_MHz": 2.32}, "O5": {"Vzz_1e21_V_per_m2": 13.2, "asymmetry": 0.28, "isotope": "17O", "quadrupole_coupling_size_MHz": 8.16, "highest_NQR_line_MHz": 2.41}, "O6": {"Vzz_1e21_V_per_m2": 13.9, "asymmetry": 0.27, "isotope": "17O", "quadrupole_coupling_size_MHz": 8.61, "highest_NQR_line_MHz": 2.55}, "O7": {"Vzz_1e21_V_per_m2": 13.9, "asymmetry": 0.19, "isotope": "17O", "quadrupole_coupling_size_MHz": 8.61, "highest_NQR_line_MHz": 2.56}, "O8": {"Vzz_1e21_V_per_m2": 13.7, "asymmetry": 0.29, "isotope": "17O", "quadrupole_coupling_size_MHz": 8.47, "highest_NQR_line_MHz": 2.5}, "O9": {"Vzz_1e21_V_per_m2": 13.0, "asymmetry": 0.05, "isotope": "17O", "quadrupole_coupling_size_MHz": 8.06, "highest_NQR_line_MHz": 2.42}}}, "structure": {"cell": {"a": 24.962, "b": 6.961, "c": 8.295, "beta": 91.79}, "sites": [["Nd", "8f", 0.2191, 0.0733, 0.2973], ["V", "8f", 0.0502, 0.2792, 0.1948], ["H", "8f", 0.018, 0.1573, 0.8288], ["Se", "8f", 0.1031, 0.0867, 0.5216], ["Se", "8f", 0.1751, 0.4322, 0.9453], ["O", "4e", 0, 0.9248, 0.25], ["O", "8f", 0.0168, 0.2876, 0.3884], ["O", "8f", 0.0753, 0.4862, 0.1734], ["O", "8f", 0.0767, 0.1429, 0.0113], ["O", "8f", 0.1082, 0.1318, 0.3169], ["O", "8f", 0.1685, 0.0349, 0.548], ["O", "8f", 0.1975, 0.3494, 0.1264], ["O", "8f", 0.1974, 0.2711, 0.8083], ["O", "8f", 0.2267, 0.4023, 0.4285]], "relaxed_in": "r²SCAN", "starting_structure": "a measured one from the Crystallography Open Database"}, "ground_state": {"method": "r²SCAN", "program": "our DFT code", "energy_above_hull_meV_per_atom": 0, "magnetic_order_without_4f_moments": "none"}, "notes_on_the_results": {"notes": ["In 10²¹ V/m², Vzz comes out as +8.92 (asymmetry 0.51) at Nd. That isn't given as a value, since the 4f electrons are frozen as a round shell, which leaves out their own gradient.", "By Löwdin's projections, V's d orbitals hold 3.23 electrons, and dxy + dx²−y² − (dxz + dyz)/2 − dz² is +0.01, with z along the axis of Vzz. These counts move charge from anions to cations, so they compare only between sites with like neighbours, and to about 0.03 electron. A positive imbalance makes Vzz more positive, but uneven p orbitals, which aren't counted, often outweigh it.", "Where the asymmetry is near 1, Vzz's sign and axis say little."]}, "run_times": {"this_property": ["Our DFT code, r²SCAN single point with electric field gradients (54 atoms, 72 k-points): 47 s on 16 vCPUs (AMD EPYC).", "Our DFT code, r²SCAN single point (54 atoms, 72 k-points): 78 s on 16 vCPUs (AMD EPYC).", "Together these used 33 vCPU-minutes."]}}